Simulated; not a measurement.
{"formula": "CaCu6O8", "space_group": "Fm-3m", "property": "band gap", "method": {"name": "HSE06, without phonons or spin–orbit coupling", "program": "dft", "known_error": "In our tests HSE06 and r²SCAN disagreed on which magnets are half-metals, as on Co₂MnSi and Co₂FeSi, and we have no test of one spin's gap against measurement."}, "notes": ["HSE06 exaggerates a metal's splitting of the spins, and can make a half-metal of one that really has no such gap, or no moments.", "The calculation keeps the crystal's symmetry, so it could miss a gap that needs orbitals or charges to order, or atoms to pair.", "The remaining notes are on the crystal's structure and ground state.", "Without a U, r²SCAN can turn an insulating oxide or halide with moments into a metal.", "r²SCAN can give a metal moments that are too large, or that the real one lacks, and can choose the wrong order."], "caution": "The crystal's structure or ground state is in some doubt; see the notes after the results.", "structure": {"cell": {"a": 9.156}, "sites": [["Ca", "4a", 0, 0, 0], ["Cu", "24d", 0, 0.25, 0.25], ["O", "32f", 0.1458, 0.1458, 0.1458]], "relaxed_in": "r²SCAN", "starting_structure": "a calculated one from the Materials Project"}, "values": {"band_gap_eV": 0.0, "gap_of_one_spin_eV": 2.11, "sizes_of_the_largest_moments_within_atomic_spheres_μB": {"Cu": 0.68}}, "ground_state": {"method": "r²SCAN", "program": "dft", "energy_above_hull_meV_per_atom": 78, "band_gap_eV": 0.0, "magnetic_order": "ferrimagnetic", "kind_of_order_is_decided_in_this_method": false}, "notes_on_the_results": {"notes": ["It is a half-metal in HSE06: the minority spin has a gap of 2.11 eV, with the Fermi level about 0.7 eV above the gap's lower edge.", "In r²SCAN it isn't a half-metal.", "The remaining notes are on the crystal's structure and ground state.", "The magnetic order is undecided, since the lowest states are too close to rank with confidence.", "In its magnetic order, a distortion strains the crystal by up to 0.5% and shifts atoms by up to 0.03 Å, which is averaged out in the structure that is given."]}, "run_times": {"this_property": ["HSE06 single point with band energies, 2 runs (15 atoms, 75 k-points, bands at 12 k-points, spin-polarised): 4.1 to 39 min each on 16 vCPUs.", "PBEsol+U single point, 2 runs (15 atoms, 16 k-points, spin-polarised): 7 s each on 4 vCPUs (Intel Xeon 6975P-C).", "PBEsol+U search for the lowest filling of the orbitals (15 atoms, 16 k-points, spin-polarised, light settings): 8 s on 4 vCPUs (Intel Xeon Platinum 8488C).", "Together these used 11 vCPU-hours."]}}